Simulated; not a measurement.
{"formula": "CsOH·2H2O", "space_group": "Pca2_1", "property": "surface energy and band edges", "of": {"face": "(0 1 0)", "termination": "CsH, with O at 0.32 Å beneath it as cut"}, "method": {"name": "r²SCAN on a slab", "program": "dft"}, "notes": ["The cut breaks 13.4 Cs–O (3.19 to 3.48 Å) bonds per nm², besides 6.7 Cs–O (3.56 to 3.67 Å) contacts and 3.4 H···O (1.72 Å) hydrogen bonds, for the two new faces together.", "The slab is bare and stoichiometric. A learned potential (PET-OMat) chose its cut and starting positions, from which r²SCAN relaxed it.", "The remaining notes are on the crystal's structure and ground state.", "The gap in r²SCAN is typically 20 to 30% too narrow, by our tests."], "caution": "Some of these results are doubtful; see the notes after them.", "values": {"surface_energy_J_per_m2": null, "ionisation_energy_eV": null, "electron_affinity_eV": null}, "structure": {"cell": {"a": 13.205, "b": 6.745, "c": 9.038}, "sites": [["Cs", "4a", 0.0797, 0.0623, 0], ["Cs", "4a", 0.154, 0.4028, 0.3882], ["O", "4a", 0.0093, 0.3114, 0.6728], ["O", "4a", 0.0597, 0.6843, 0.7395], ["O", "4a", 0.1255, 0.5251, 0.0047], ["O", "4a", 0.1448, 0.8955, 0.3614], ["O", "4a", 0.197, 0.1921, 0.6934], ["O", "4a", 0.2287, 0.8069, 0.6252], ["H", "4a", 0.0341, 0.7507, 0.2454], ["H", "4a", 0.0439, 0.5447, 0.7108], ["H", "4a", 0.0719, 0.5864, 0.0708], ["H", "4a", 0.108, 0.5795, 0.9071], ["H", "4a", 0.1267, 0.7213, 0.692], ["H", "4a", 0.1232, 0.2265, 0.686], ["H", "4a", 0.1777, 0.8663, 0.4588], ["H", "4a", 0.1962, 0.8669, 0.2844], ["H", "4a", 0.2051, 0.0529, 0.6644], ["H", "4a", 0.2246, 0.707, 0.0889]], "relaxed_in": "r²SCAN", "starting_structure": "a measured one from the Crystallography Open Database", "slab": {"atoms": 144, "thickness_A": 13.5, "surface_cell": {"a": 9.04, "b": 13.2, "gamma": 90.0}}}, "ground_state": {"method": "r²SCAN", "program": "dft", "energy_above_hull_meV_per_atom": 0, "magnetic_order": "none"}, "notes_on_the_results": {"notes": ["More than 3.5 Å below the face, neighbouring atoms move 0.5 Å against each other as the slab relaxes, so it may no longer be a piece of this crystal. So its figures are unreliable, and none is given as a value."], "on_the_method": {"known_error": "None applies, since it gives no value."}}, "run_times": {"this_property": ["The learned potential PET-OMat, first guess at the structure, which DFT may not use (72 atoms): 16 s on 4 vCPUs (AMD EPYC).", "The learned potential PET-OMat, screening and relaxations of candidate slabs, 7 runs: from 7 s (at most 128 atoms) to 19 min (at most 200 atoms, 6 faces) on 16 vCPUs, summing to 59 min.", "r²SCAN single point, 18 runs: from 10 s (72 atoms, 18 k-points) to 3.6 min (216 atoms, 6 k-points, cell with vacuum) on 16 vCPUs, summing to 21 min.", "r²SCAN relaxation in a fixed cell, 9 runs (cell with vacuum): from 1.7 min (144 atoms, 4 k-points, 16 steps) to 5.1 min (216 atoms, 4 k-points, 10 steps) on 16 vCPUs, summing to 25 min.", "r²SCAN single point with band energies, 5 runs: from 21 s (72 atoms, 12 k-points, bands at 1 k-point) to 5.5 min (216 atoms, 6 k-points, bands at 12 k-points, cell with vacuum) on 16 vCPUs (Intel Xeon), summing to 18 min.", "r²SCAN single point with band energies (72 atoms, 8 k-points, bands at 1 k-point): 37 s on 4 vCPUs (Intel Xeon).", "HSE06 single point (72 atoms, 8 k-points): 52 s on 32 vCPUs (Intel Xeon).", "HSE06 single point, 4 runs (cell with vacuum): from 60 s (72 atoms, 4 k-points) to 3.8 min (144 atoms, 2 k-points) on 16 vCPUs (Intel Xeon), summing to 9.4 min.", "Together these used 36 vCPU-hours.", "These runs were for 6 cuts of its faces together."]}}